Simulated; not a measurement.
{"formula": "IrAs3", "space_group": "Im-3", "property": "point defect", "of": {"defect": "O on As's site"}, "method": {"name": "HSE06 supercell at one k-point, with the atoms held where r²SCAN left them after a search in PBEsol, and corrected for its size", "program": "VASP 6.6.1, with our DFT code for the band gap and the permittivities, our DFT code for the step to the valence-band top, and pydefect 0.10.1 for the correction", "known_error": "Twenty donors' levels were 0.13 eV from measured ones on average, but the eight deeper than 0.1 eV were 0.3 off and the worst 1.2. Any check of this hybrid's levels against measurement, here or in the notes, used r²SCAN's step from the supercell's highest filled level to the valence-band top. None was repeated with the hybrid's own step, which is used here. That step is calculated in our DFT code, and is taken to be the same in VASP."}, "notes": ["Charges from +1 to −3 were calculated, in a supercell of 64 atoms whose images lie 12.0 Å apart. There, at one mean-value k-point, away from Γ, VASP relaxed 21 defect structures with PBEsol, and then, with r²SCAN, the best at each charge that the defect held. A relaxation stops, often at its first step in the second functional, once it is predicted to gain under 4 meV more in the first or 8 meV in the second, and that gain is counted. One that runs out of steps may have up to 50 meV left. The size correction (after Kumagai and Oba) uses a static permittivity of 18.9, from our DFT code's perturbation theory with r²SCAN. That functional gives this crystal a direct gap of only 0.39 eV, so the permittivity is a rough one, from a coarse k-mesh that avoids the points of high symmetry.", "Only the nearest neighbours are listed, so longer bonds may be left out."], "caution": "The crystal's structure or ground state is in some doubt; see the notes after the results.", "structure": {"cell": {"a": 8.514}, "sites": [["Ir", "8c", 0.25, 0.25, 0.25], ["As", "24g", 0, 0.1451, 0.3479]], "relaxed_in": "r²SCAN", "starting_structure": "a measured one from the Crystallography Open Database"}, "values": {"host_band_gap_eV": 0.75, "stable_charges": [0, -1], "transition_levels": [{"charges": "0/-1", "above_valence_band_eV": 0.06, "below_conduction_band_eV": 0.7}]}, "ground_state": {"method": "r²SCAN", "program": "our DFT code", "energy_above_hull_meV_per_atom": 0, "magnetic_order": "none"}, "notes_on_the_results": {"notes": ["VASP then ran HSE06 on five of the defect's structures and on the perfect cell, with the atoms held. Those are the states that were stable in r²SCAN or might become so, and the hybrid hasn't tested any other charge. The valence-band top is the perfect cell's highest level, moved by HSE06's own step from its k-point to the true top, and the gap of 0.8 eV is HSE06's by our DFT code. These values leave out spin–orbit coupling, which widens the ground state's gap by 0.03 eV. The step from the perfect cell's highest filled level to the valence-band top is 1.08 eV, by two HSE06 runs in our DFT code on r²SCAN's structures: the perfect supercell at its one k-point, and the crystal's own cell on a k-mesh. Having only one k-point shifts that level, usually downwards through the exact exchange, and counting the step from it cancels that error.", "As the Fermi level rises through the gap, the defect's charge goes from 0 to −1. (0/−1) lies 0.06 eV above the valence-band top and 0.70 eV below the conduction-band bottom. No positive state was found to be stable in the gap (though the crossing (+1/0) lies only 0.45 eV inside the valence band).", "Counting from the valence-band top, the study from r²SCAN's energies, in the same gap, has (0/−1) at 0.00 eV.", "At a charge of 0, with one unpaired electron and 50% of the atoms' spin on one As, it has 1 As at 1.84 Å and 2 Ir at 2.39 to 2.47 Å, where As had 2 Ir at 2.45 Å and 2 As at 2.47 to 2.59 Å (of which 1 As is now 3.58 Å away), and lies 0.6 Å off the site. At a charge of −1, it has 1 As at 1.85 Å and 2 Ir at 2.39 to 2.45 Å, where As had 2 Ir at 2.45 Å and 2 As at 2.47 to 2.59 Å (of which 1 As is now 4.24 Å away), and lies 0.6 Å off the site, and one As atom has moved 1.1 Å away from the defect's site.", "The remaining notes are on the crystal's structure and ground state.", "In r²SCAN, a gap as narrow as this crystal's is often half the real one, or less."]}, "run_times": {"this_property": ["Our DFT code, r²SCAN single point (16 atoms, 3×3×3 k-mesh): 6 s on 4 vCPUs (AMD EPYC).", "Our DFT code, HSE06 single point (16 atoms, 4×4×4 k-mesh): 39 s on 16 vCPUs (AMD EPYC).", "Our DFT code, r²SCAN single point with band energies (16 atoms, 4×4×4 k-mesh, bands at 4 k-points): 13 s on 4 vCPUs (AMD EPYC).", "Our DFT code, r²SCAN DFPT permittivity and Born charges with their ground state (16 atoms, 3×3×3 k-mesh): 4.1 min on 16 vCPUs (AMD EPYC).", "Our DFT code, r²SCAN DFPT Γ-point phonons with their ground state (16 atoms, 3×3×3 k-mesh): 8.6 min on 16 vCPUs (AMD EPYC).", "pydefect, finite-size charge corrections, 26 runs: 2 to 3 s each on 4 vCPUs, summing to 54 s.", "Our DFT code, HSE06 single point of the perfect supercell for the step to the valence-band top (64 atoms, 1 k-point): 43 s on 16 vCPUs (Intel Xeon).", "Our DFT code, HSE06 single point with band edges for the step to the valence-band top (16 atoms, 64 k-points): 37 s on 16 vCPUs (Intel Xeon).", "Its runs, timed or not, include those on the perfect crystal, and the semilocal search for the defect's structures."]}}